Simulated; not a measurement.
{"formula": "CaPdAsO6", "space_group": "P312", "property": "optical response and colour of a metal", "method": {"name": "r²SCAN", "program": "dft", "known_error": "In our tests on 21 metals, its reflectance near 633 nm missed the measured one by 4 percentage points in the median, but by 19 to 28 in copper, TiN and AuAl₂, and in an earlier test by 38 in VN."}, "notes": ["The spectrum is that of independent particles, without local fields or spin–orbit coupling. The free electrons' damping isn't calculated, but taken as 0.1 eV. The transitions between bands are smeared by 0.1 eV, and their lifetimes, which would smooth peaks and dips, are left out.", "A reflectance is a flat surface's at normal incidence, and the colour is that of its mirror reflection in daylight. They and ε are means over polarisations. The film is free-standing and has that mean ε, and the sunlight is AM1.5G. The sphere is far smaller than the wavelength, and a value for a range is a mean over photon energy.", "These are the figures of the magnetic order that is given, and can change much with that order. The plasma energy and colour can be far off if the moments are false.", "The lowest plasmon is taken as the first energy at which ε₁ rises through zero with an ε₂ under 2, or under 5 if that zero is sharp. The strongest peak of energy loss can lie far higher.", "The remaining notes are on the crystal's structure and ground state.", "Without a U, r²SCAN can turn an insulating oxide or halide with moments into a metal.", "r²SCAN can give a metal moments that are too large, or that the real one lacks, and can choose the wrong order."], "caution": "The crystal's structure or ground state is in some doubt; see the notes after the results.", "structure": {"cell": {"a": 5.007, "c": 5.028}, "sites": [["Ca", "1a", 0, 0, 0], ["Pd", "1d", "1/3", "2/3", 0.5], ["As", "1f", "2/3", "1/3", 0.5], ["O", "6l", 0.3777, 0.0207, 0.7065]], "relaxed_in": "r²SCAN", "starting_structure": "a calculated one from the Alexandria database"}, "values": {"unscreened_plasma_energy_of_free_electrons_eV": 0.98, "polarisation_of_plasmon_and_onset": "along c", "lowest_plasmon_eV": 0.52, "interband_onset_eV": null, "width_of_clear_window_above_plasmon_eV": 0.05, "reflectance_percent": {"450 nm": 23, "550 nm": 17, "633 nm": 14, "650 nm": 13}, "permittivity_at_633_nm": {"ε1": 4.8, "ε2": 0.53}, "interband_ε2": {"0.5 eV": 2.7, "0.75 eV": 11, "1 eV": 5.8, "1.25 eV": 2.6, "1.5 eV": 0.94, "2 eV": 0.53, "3 eV": 3.5, "5 eV": 4.2}, "colour_CIELAB": {"L*": 48, "a*": -3, "b*": -10, "C*": 10}, "sunlight_absorbed_by_an_opaque_piece_percent": 81, "daylight_through_a_10_nm_film_percent": 87, "width_of_hyperbolic_range_eV": 0.0, "absorption_of_a_small_sphere_in_water_um2_per_um3": {"400 to 700 nm": 3.7, "700 to 1350 nm": 8.3}, "mean_interband_ε2_from_800_to_2500_nm": 5.0}, "ground_state": {"method": "r²SCAN", "program": "dft", "energy_above_hull_meV_per_atom": 93, "magnetic_order": "ferromagnetic"}, "notes_on_the_results": {"notes": ["The plasmon is given for light polarised along c, since no other principal axis has a lower one. With the transitions between bands, the lowest plasmon lies at 0.52 eV, where that polarisation's ε₁ rises through zero and ε₂, with the free electrons' part, is 1.1. By axis, the lowest plasmons are: 1.16 eV (a zero at 0.43 eV is too damped) across c and 0.52 eV along c.", "Up to 8 eV, the mean ε₂ of the transitions between bands has local peaks of 12 at 0.8 eV, 7.0 at 3.7 eV, 6.1 at 5.4 eV and 2.3 at 6.6 eV. For light polarised along c, the ε₂ of the transitions between bands is already over 1 at 0.3 eV, the lowest energy that is looked at, so no onset is given. But it falls under 1 higher up. Counting only energies below 5 eV, it stays there longest from 1.50 eV, and that stretch ends at 2.48 eV. It stays under 1 from the plasmon up to 0.57 eV, which is a clear window of 0.05 eV, less than the transitions are smeared by.", "At 633 nm, depending on the polarisation, it reflects 16% across c and 10% along c, a contrast of 6 points.", "Between 0.5 and 5 eV, a small sphere of it in water absorbs with its most prominent peak at 1.10 eV, where its cross-section for each volume is 19 μm² per μm³ and ε is −1.4 + 3.6i for the polarisation that absorbs most. By 5 eV that cross-section has risen further, to 50. The sphere's plasmon needs ε₁ near −3.5 and a small ε₂.", "From 5.58 eV to 6.00 eV, ε₁ is negative for one polarisation and positive for another, and that is the widest of several such stretches. But to count as hyperbolic it has to be larger in size than ε₂ in both, and no such range is 0.05 eV wide. Within that stretch it comes nearest at 5.81 eV, where ε is −0.98 + 2.1i across c and 0.90 + 1.8i along c.", "The remaining notes are on the crystal's structure and ground state.", "The Pd ions lie on a symmetry axis and, by a rough count from the net moment, may have their d level partly filled. Uniform strains that split it led to no clearly lower state, but no run started from a Jahn–Teller distortion that alternates from ion to ion. So r²SCAN could have missed a gap that needs such a distortion, or an order of the orbitals or charges."]}, "run_times": {"this_property": ["r²SCAN single point with independent-particle optics (9 atoms, 10×10×10 k-mesh, 86 bands, k·p interpolation between the k-points, spin-polarised): 39 s on 16 vCPUs (AMD EPYC)."]}}